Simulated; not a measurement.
{"formula": "Pd7Au", "space_group": "Fm-3m", "property": "Bader charges", "method": {"name": "r²SCAN, with Bader's analysis of the density", "program": "our DFT code", "known_error": "In our tests on over 100 crystals, our DFT code's and VASP's mean charges of an element differed by 0.01 e in the median, and by about 0.3 e at most, in perchlorates, where our DFT code's match a calculation with all the electrons."}, "notes": ["A Bader charge is not an oxidation state: in a salt it's usually smaller, and in an alloy it also counts how the atoms share the space.", "Our own script averages the atoms' charges, and gives any maximum of the density on a bond between two like atoms of a non-metal or metalloid to those atoms.", "Electrons between the atoms, as in an electride, count as an atom's unless the density has a maximum there.", "The values leave out spin–orbit coupling."], "caution": "The crystal's structure or ground state is in some doubt; see the notes after the results.", "structure": {"cell": {"a": 7.879}, "sites": [["Pd", "4a", 0, 0, 0], ["Pd", "24d", 0, 0.25, 0.25], ["Au", "4b", 0.5, 0.5, 0.5]], "relaxed_in": "r²SCAN", "starting_structure": "a calculated one from the Alexandria database"}, "values": {"mean_charges_e": {"Pd": 0.02, "Au": -0.15}, "mean_basin_volumes_Å3": {"Pd": 15.1, "Au": 16.9}}, "ground_state": {"method": "r²SCAN", "program": "our DFT code", "energy_above_hull_meV_per_atom": 5, "magnetic_order": "ferromagnetic"}, "notes_on_the_results": {"notes": ["The remaining notes are on the crystal's structure and ground state.", "DFT often gives a metal weak moments that the real one lacks, so this one's may not be real."]}, "run_times": {"this_property": ["Our DFT code, r²SCAN single point with Bader charges (8 atoms, 9×9×9 k-mesh, spin-polarised): 31 s on 4 vCPUs (AMD EPYC)."]}}